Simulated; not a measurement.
{"formula": "RbLiOsBr6", "space_group": "P312", "property": "band gap", "method": {"name": "HSE06, without phonons or spin–orbit coupling", "program": "dft", "known_error": "In our one test on a magnet of a 4d or 5d metal HSE06's gap was about 2 eV wider than the measured one, and in 44 magnetic insulators of 3d metals it missed by 0.7 eV on average."}, "notes": ["Whether the gap is direct is judged in the zone of the magnetic cell, which is twice as large as the crystal's primitive cell and folds its bands.", "Spin–orbit coupling, which is left out, may change this gap.", "The remaining notes are on the crystal's structure and ground state.", "The magnetic orders were compared without spin–orbit coupling, which is strong on Os, and can change which is lowest.", "r²SCAN+rVV10 can choose the wrong magnetic order, or give one to a crystal that really has none."], "caution": "The crystal's structure or ground state is in some doubt; see the notes after the results.", "structure": {"cell": {"a": 6.682, "c": 7.565}, "sites": [["Rb", "1a", 0, 0, 0], ["Li", "1d", "1/3", "2/3", 0.5], ["Os", "1f", "2/3", "1/3", 0.5], ["Br", "6l", 0.3751, 0.0198, 0.6918]], "relaxed_in": "r²SCAN+rVV10", "starting_structure": "a calculated one from the Alexandria database"}, "values": {"band_gap_eV": 1.43, "gap_type": "indirect", "least_direct_gap_eV": 1.47, "band_gap_with_spin_orbit_eV": null}, "ground_state": {"method": "r²SCAN+rVV10", "program": "dft", "energy_above_hull_meV_per_atom": 73, "band_gap_eV": 0.38, "band_gap_with_spin_orbit_eV": 0.26, "magnetic_order": "antiferromagnetic", "kind_of_order_is_decided_in_this_method": false}, "notes_on_the_results": {"notes": ["HSE06 with spin–orbit coupling isn't set up here for magnets. The change that the coupling makes in r²SCAN+rVV10 would leave a gap of 1.31 eV, but what it does to this partly filled shell there needn't hold in HSE06.", "The remaining notes are on the crystal's structure and ground state.", "The magnetic order is undecided, since the lowest states are too close to rank with confidence.", "The gap depends on the order: in r²SCAN+rVV10 and on the same k-points, another state, with a net moment of 2.0 μB per formula unit, has a gap that is 0.06 eV narrower.", "By the formula's charges, its Os has four 5d electrons, and in an octahedron spin–orbit coupling usually leaves such an ion with no moment (J = 0). So the real crystal may well have no moments on Os, and no order of them. In our tests K₂OsBr₆ and Ba₂YIrO₆ kept their moments even with the coupling, though both are really non-magnetic (Warzanowski et al., doi:10.1103/PhysRevB.108.125120, 2023; and Hammerath et al., arXiv:1707.06027, 2017)."]}, "run_times": {"this_property": ["HSE06 single point with band energies (18 atoms, 12 k-points, bands at 3 k-points, spin-polarised): 1.8 min on 16 vCPUs (Intel Xeon)."]}}